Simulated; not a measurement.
{"formula": "Sr2YMn2AlO7", "space_group": "Ima2", "property": "relaxed structure and formation energy", "method": {"name": "r²SCAN+U (U = 1.7 eV on Mn)", "program": "dft", "known_error": "On oxides and halides with a U in our tests, it missed measured formation enthalpies by 0.03 eV per atom and volumes by 1% on average. Its competing phases and elements may have used any of our builds. Put on one zero, their energies agreed within 0.13 meV per atom in nine of ten, but about one magnetic run in fifty ended in another state."}, "notes": ["A learned potential took the relaxation's first steps, and DFT finished it. No distortion of lower symmetry was looked for, except any that an order of spins or orbitals brings, so the crystal may be unstable against one.", "The hull is built from a list of measured and predicted phases of these elements, in the same method. Most of those were relaxed by a learned potential and then loosely by DFT, which in a few left the potential's cell as it was.", "The energies of the metals with a U, and of O₂, F₂ and Cl₂, each have a shift that is fitted to measured formation enthalpies.", "A label such as O1 counts that element's sites, in the structure's order.", "Its gap is called direct or indirect in the zone of the magnetic cell, which is twice as large as the crystal's primitive cell and folds its bands.", "In our tests on oxides of divalent Mn or Ni, the gap in r²SCAN with a U was mostly too narrow, by up to 1.8 eV.", "r²SCAN+U can choose the wrong magnetic order, or give one to a crystal that really has none."], "values": {"formation_energy_eV_per_atom": -2.956, "energy_above_hull_meV_per_atom": 49, "band_gap_eV": 1.7, "gap_is_direct": false, "least_direct_gap_eV": 1.79, "density_g_per_cm3": 4.76, "volume_Å3_per_atom": 13.76, "magnetic_order": "antiferromagnetic", "kind_of_order_is_decided_in_this_method": true, "net_moment_μB_per_formula_unit": 0.0, "dimensions_of_bonding": 3, "is_polar": true, "nearest_neighbours_Å": {"Al–O": 1.74, "Mn–O": 2.06, "Y–O": 2.23, "Sr–O": 2.46}, "neighbours": {"Sr": "8 O at 2.46 to 3.11 Å [2 more O at 3.40 to 3.47 Å]", "Y": "8 O (4 at 2.23 to 2.24 and 4 at 2.68 to 2.94 Å) [distorted YO₈ cube]", "Mn": "5 O at 2.06 to 2.17 Å [MnO₅ square pyramid]", "Al": "4 O (2 at 1.74, 1 at 1.79 and 1 at 1.80 Å) [AlO₄ tetrahedron, angles 107 to 121°]", "O1": "2 Al at 1.79 and 1.80 Å (149° apart) and 2 Sr at 2.59 Å", "O2 and O3": "2 Mn at 2.06 to 2.13 Å, 2 Y (1 at 2.23 to 2.24 and 1 at 2.68 to 2.94 Å) and 2 Sr (1 at 2.49 to 2.58 and 1 at 3.01 to 3.11 Å)", "O4": "1 Al at 1.74 Å, 1 Mn at 2.17 Å (Al–O–Mn 140°) and 3 Sr (1 at 2.46, 1 at 2.78 and 1 at 2.97 Å)"}, "shortest_distances_of_other_pairs_Å": {"Sr–Mn": 3.2, "Y–Mn": 3.29, "Sr–Al": 3.33, "Sr–Y": 3.4, "Al–Al": 3.46, "Mn–Mn": 3.62, "Mn–Al": 3.69, "Sr–Sr": 3.85}, "lowest_mixture_of_other_formulas": [{"formula": "Sr6Y2Al4O15", "space_group": "C2", "share_of_atoms": 0.519, "formation_energy_eV_per_atom": -3.428, "structure_is_from": "the Materials Project"}, {"formula": "MnO", "space_group": "Fm-3m", "share_of_atoms": 0.231, "formation_energy_eV_per_atom": -1.97, "structure_is_from": "the Materials Project"}, {"formula": "SrMnO2", "space_group": "Pnma", "share_of_atoms": 0.154, "formation_energy_eV_per_atom": -2.532, "structure_is_from": "our own calculations"}, {"formula": "Y2O3", "space_group": "Ia-3", "share_of_atoms": 0.096, "formation_energy_eV_per_atom": -3.96, "structure_is_from": "the Materials Project"}], "energy_above_that_mixture_meV_per_atom": 49}, "structure": {"cell": {"a": 21.863, "b": 5.818, "c": 5.625}, "sites": [["Sr", "8c", 0.1553, 0.0245, 0], ["Y", "4a", 0, 0, -0.0101], ["Mn", "8c", 0.0827, 0.502, 0.002], ["Al", "4b", 0.25, 0.5773, 0.9764], ["O", "4b", 0.25, 0.6821, 0.6758], ["O", "8c", 0.0634, 0.2081, 0.2146], ["O", "8c", 0.0729, 0.7006, 0.3021], ["O", "8c", 0.1805, 0.064, 0.5177]], "relaxed_in": "r²SCAN+U (U = 1.7 eV on Mn)", "before_relaxation": {"source": "a calculated one from the Materials Project", "space_group": "Ima2", "cell": {"a": 22.146, "b": 5.927, "c": 5.705}, "sites": [["Sr", "8c", 0.1559, 0.03, 0], ["Y", "4a", 0, 0, 0.0003], ["Mn", "8c", 0.0841, 0.5041, 0.0073], ["Al", "4b", 0.25, 0.5807, 0.9808], ["O", "4b", 0.25, 0.6774, 0.6772], ["O", "8c", 0.0653, 0.2014, 0.2145], ["O", "8c", 0.0724, 0.6939, 0.3139], ["O", "8c", 0.1813, 0.0624, 0.5272]]}}, "notes_on_the_results": {"notes": ["Through its 8 O, Sr shares faces with 2 Sr, 1 Y and 3 Mn, edges with 1 Mn and 1 Al, and corners with 5 Sr, 4 Y and 3 Al. Through its 8 O, Y shares faces with 2 Sr, edges with 4 Y and 8 Mn, and corners with 8 Sr. Through its 5 O, Mn shares faces with 3 Sr, edges with 1 Sr and 4 Y, and corners with 4 Mn (Mn–O–Mn 151 to 155°) and 1 Al. Through its 4 O, Al shares edges with 2 Sr, and corners with 6 Sr, 2 Mn and 2 Al (Al–O–Al 149°).", "The formation energy is relative to fcc Sr (ferromagnetic in r²SCAN, unlike the real metal; the moments lower that metal by about 8 meV per Sr atom), hcp Y (ferromagnetic in r²SCAN, unlike the real metal; the moments lower that metal by about 40 meV per Y atom), Mn's fitted energy, fcc Al and O₂'s fitted energy.", "No other structure of this formula was found to lie lower.", "Occupations of the d shells' natural orbitals, out of 1 for each spin, with U = 1.7 eV on Mn: Mn, majority 1.00, 0.99 × 2, 0.98, 0.95 and minority 0.14, 0.08, 0.05 × 2, 0.04."]}, "run_times": {"relaxation_and_ground_state": ["The learned potential PET-OMat, first guess at the structure, which DFT may not use (26 atoms): 10 s on 4 vCPUs (AMD EPYC).", "r²SCAN+U single point, 2 runs (26 atoms, 32 k-points, spin-polarised): 39 to 47 s each on 4 vCPUs (AMD EPYC).", "r²SCAN+U single point, 16 runs (spin-polarised): from 16 s (26 atoms, 64 k-points, light settings) to 65 s (52 atoms, 60 k-points) on 16 vCPUs, summing to 8.3 min.", "r²SCAN+U search for the lowest filling of the orbitals (26 atoms, 9 k-points, spin-polarised, light settings): 68 s on 4 vCPUs (AMD EPYC).", "r²SCAN+U relaxation, 2 runs (spin-polarised): 50 s (26 atoms, 64 k-points, 6 steps) and 58 s (52 atoms, 16 k-points, 7 steps) on 16 vCPUs (AMD EPYC).", "r²SCAN+U single point with band energies, 3 runs (52 atoms, 60 k-points, spin-polarised): from 86 s (bands at 16 k-points) to 2.5 min (bands at 46 k-points) on 16 vCPUs (AMD EPYC), summing to 5.9 min.", "Together these used 4.5 vCPU-hours."]}}